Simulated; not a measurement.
{"formula": "KTh2V3O12", "space_group": "C2/c", "property": "dielectric response", "method": {"name": "r²SCAN perturbation theory, at 0 K", "program": "dft"}, "notes": ["The indices and the reflectance, at normal incidence, hold well below the gap and above the vibrations, and the polarisability is by Clausius and Mossotti's relation. A single permittivity is a mean over directions, and the single index and the reflectance follow from the mean electronic permittivity. The principal indices are listed lowest first, and the birefringence is their spread.", "Tensors have x along a and y in the plane of a and b, and a Born tensor is that of the atom at its site's listed position, with a row for each direction of the field. An element's sites are numbered in the structure's order.", "The listed frequencies are harmonic, at Γ and transverse, with each degenerate set given once. Stability away from Γ wasn't calculated.", "The values leave out spin–orbit coupling.", "The remaining notes are on the crystal's structure and ground state.", "In a chromate or an alkali metal's vanadate, the gap in r²SCAN can be too wide, as four were by 15 to 23% in our tests."], "caution": "Some of these results are doubtful; see the notes after them.", "values": {"static_permittivity": null, "electronic_permittivity": 4.0, "ionic_permittivity": null, "refractive_index": 2.0, "principal_refractive_indices": [1.921, 2.026, 2.048], "birefringence": 0.127, "reflectance_below_the_gap": 0.111, "electronic_polarisability_Å3_per_formula_unit": 31.4, "static_permittivity_tensor": null, "electronic_permittivity_tensor": [[3.94, 0, 0.25], [0, 4.1, 0], [0.25, 0, 3.94]], "born_charges_e": [{"site": "K", "mean": 1.32, "tensor": [[1.42, 0, -0.02], [0, 1.35, 0], [-0.06, 0, 1.19]]}, {"site": "Th", "mean": 6.27, "tensor": [[5.79, -0.06, -0.04], [-0.26, 6.87, -0.25], [0.14, 0.95, 6.15]]}, {"site": "V1", "mean": 3.63, "tensor": [[5.0, 0, 1.5], [0, 2.54, 0], [0.65, 0, 3.35]]}, {"site": "V2", "mean": 3.92, "tensor": [[3.26, -0.1, 0.26], [0, 4.57, -0.04], [0.53, 0.65, 3.93]]}, {"site": "O1", "mean": -1.84, "tensor": [[-1.84, 0.18, -1.14], [0.1, -1.24, 0.72], [-0.89, 0.62, -2.43]]}, {"site": "O2", "mean": -2.23, "tensor": [[-3.6, 1.25, 0.3], [0.89, -1.42, -0.23], [0.11, -0.26, -1.66]]}, {"site": "O3", "mean": -2.21, "tensor": [[-1.36, 0.99, -0.08], [0.96, -4.06, 0.96], [-0.17, 1.19, -1.19]]}, {"site": "O4", "mean": -2.14, "tensor": [[-1.0, 0.79, -0.34], [0.67, -3.93, 1.28], [-0.28, 1.38, -1.48]]}, {"site": "O5", "mean": -2.13, "tensor": [[-1.34, 0.43, 0.2], [0.42, -1.61, -0.94], [0.07, -1.1, -3.44]]}, {"site": "O6", "mean": -2.12, "tensor": [[-3.12, 0.59, 0.09], [0.74, -1.11, -0.38], [0.19, -0.44, -2.14]]}], "infrared_active_frequencies_cm-1": [20, 65, 82, 89, 96, 115, 122, 133, 134, 141, 152, 157, 168, 175, 178, 191, 196, 210, 210, 218, 226, 233, 237, 255, 297, 302, 310, 330, 335, 341, 347, 371, 395, 396, 400, 405, 431, 443, 510, 746, 760, 772, 814, 814, 835, 858, 862, 877, 880, 890, 945], "permittivity_that_each_adds": null, "other_optical_frequencies_cm-1": [41, 46, 70, 73, 79, 91, 95, 96, 114, 121, 124, 135, 142, 146, 152, 153, 158, 174, 189, 194, 201, 201, 215, 228, 241, 259, 285, 308, 317, 326, 340, 345, 353, 356, 373, 386, 388, 405, 411, 438, 439, 459, 753, 761, 806, 809, 817, 840, 845, 852, 877, 887, 898, 918], "highest_polar_longitudinal_frequency_cm-1": 968}, "structure": {"cell": {"a": 18.538, "b": 7.121, "c": 8.12, "beta": 101.02}, "sites": [["K", "4e", 0, 0.118, 0.25], ["Th", "8f", 0.1537, 0.4074, 0.0356], ["V", "4e", 0, 0.6096, 0.25], ["V", "8f", 0.1894, 0.0821, 0.6843], ["O", "8f", 0.0313, 0.2636, 0.9253], ["O", "8f", 0.076, 0.4725, 0.2454], ["O", "8f", 0.1391, 0.1168, 0.1662], ["O", "8f", 0.1497, 0.2621, 0.5628], ["O", "8f", 0.2039, 0.1498, 0.8906], ["O", "8f", 0.2195, 0.4624, 0.324]], "relaxed_in": "r²SCAN", "starting_structure": "a calculated one from the Materials Project"}, "ground_state": {"method": "r²SCAN", "program": "dft", "energy_above_hull_meV_per_atom": 0, "magnetic_order": "none"}, "notes_on_the_results": {"notes": ["The static permittivity is too unsure to count as a result. A polar vibration, at 20 cm⁻¹, is too near zero to tell whether the crystal would distort, since for such a vibration a real frequency under 21 cm⁻¹ can't be told from an imaginary one. As calculated, the static permittivity would be 15.4 along b, and from 12.9 to 33.3 in the plane of a and c, with a mean of 20.5. The polar vibrations' mean frequency, weighted by what each adds and taken over inverse squares, is only roughly 33 cm⁻¹.", "The lowest optical vibration's kinetic energy is 94% K, and the highest one's 73% O and 27% V.", "The structure's symmetry forbids piezoelectricity."], "on_the_method": {"known_error": "In our tests against measurements, in r²SCAN, electronic permittivities under 5, in transition metals' compounds, were typically 10% off (4 crystals)."}}, "run_times": {"this_property": ["r²SCAN DFPT Γ-point phonons, permittivity and Born charges with their ground state (36 atoms, 24 k-points, further k-points of its own for the field's response): 79 s on 16 vCPUs (AMD EPYC)."]}}